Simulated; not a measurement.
{"formula": "CeBr3", "space_group": "P6_3/m", "property": "band gap", "method": {"name": "HSE06, without phonons or spin–orbit coupling", "program": "dft", "known_error": "We have no test on such magnets, and in our tests on 44 magnetic insulators of 3d metals HSE06 missed the measured gap by 0.7 eV on average."}, "notes": ["The least direct gap is taken within one spin.", "HSE06's band edges were sought on its k-mesh, at points where the ground state's bands lie at or near their edges, and where its own levels pointed to a narrower gap. So a place that symmetry doesn't fix is usually taken from those bands, and is only rough.", "Coordinates of k are in the reciprocal axes of the conventional cell.", "The remaining notes are on the crystal's structure and ground state.", "r²SCAN+U can choose the wrong magnetic order, or give one to a crystal that really has none."], "caution": "The crystal's structure or ground state is in some doubt; see the notes after the results.", "values": {"band_gap_eV": 4.32, "gap_type": "indirect, but nearly direct", "valence_top_at": "Γ", "conduction_bottom_at": "near k = (0, 0, 0.4)", "least_direct_gap_eV": 4.34, "least_direct_gap_at": "Γ", "sizes_of_the_largest_moments_within_atomic_spheres_μB": {"Ce": 0.99}}, "measured": ["Measured on CeBr3 (P63/m): optical gap 3.6 eV (film, lowest absorption peak)."], "structure": {"cell": {"a": 8.084, "c": 4.43}, "sites": [["Ce", "2c", "1/3", "2/3", 0.25], ["Br", "6h", 0.389, 0.0885, 0.25]], "relaxed_in": "r²SCAN+U (U = 1 eV on Ce)", "starting_structure": "a calculated one from the Materials Project"}, "ground_state": {"method": "r²SCAN+U", "program": "dft", "energy_above_hull_meV_per_atom": 0, "band_gap_eV": 1.93, "magnetic_order": "ferromagnetic", "kind_of_order_is_decided_in_this_method": false}, "notes_on_the_results": {"notes": ["Both edges belong to the majority spin.", "The remaining notes are on the crystal's structure and ground state.", "The magnetic order is undecided, since the lowest states are too close to rank with confidence.", "The gap depends on the order: in r²SCAN+U and on the same k-points, another state, with opposed spins and no net moment, has a gap that is 0.09 eV wider."]}, "run_times": {"this_property": ["HSE06 single point with band energies (8 atoms, 45 k-points, bands at 4 k-points, spin-polarised): 6.1 min on 16 vCPUs (AMD EPYC)."]}}